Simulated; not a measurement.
{"series": "Crystals in Cmcm with 2 Pd and 2 X in the primitive cell: Hall coefficients", "what_changes": "the element X, and at times its site or the structure's type", "about": "These values are gathered from the members' own records, and the series may have further members that aren't given here. A pair of members is compared in the methods that have both. The methods disagree on it if two put it in opposite orders, each by more than any stated margin, and it's otherwise too close to tell if one is within that margin. Signs are counted likewise. A percentage is null where the mean size is within the margin. Agreement between methods doesn't show that they're right.", "quantities": [{"quantity": "the mean weak-field Hall coefficient at 295 K, for equal mean free paths, in 1e-10 m³/C", "methods_and_checks": ["Plane-wave PAW DFT, on perfect crystals at zero pressure, some of which may really be disordered, or stable only at another pressure or temperature. The main method is r²SCAN. Every method takes the main one's 0 K lattice. The transport is semiclassical, and the scattering isn't calculated: all states are assumed to have equal paths. The mean is a third of the Hall tensor's trace, and is negative for electrons. Our Hall coefficients missed their lab check, which was fixed beforehand for equal paths. In 15 nonmagnetic compounds at room temperature, two of them silicides and none an aluminide, the main method's differed from the measured ones by a median 59%, with one sign wrong, and 5 of 14 elements' signs were wrong too. For equal times the compounds' differed by 57%, with no sign wrong. With the phonons' own scattering they differed by 39%, with no sign wrong, in the 14 that gave a value. Most of the measurements are of films or were read off figures, and three doubtful ones were left out. Other studies of three of our worst misses, which we looked for only afterwards, differ from those used by up to tenfold and lie nearer to ours, so these figures may overstate our errors up to twofold."], "members": [{"member": "YPd (Cmcm)", "note": "In HSE06 the program warned of a possible lower state, with a gap or unpaired spins, though true metals can get that warning too. None was searched for. The mean Hall coefficient's sign depends on the scattering: r²SCAN's for equal paths is the opposite of that for equal times and the phonons' own scattering in r²SCAN and RPBE, and so may be wrong. In r²SCAN its bands' parts of the mean Hall coefficient for equal paths nearly cancel, so unequal scattering could change even its sign. In r²SCAN its ρλ differs 2.6-fold between directions, so a polycrystal's Hall coefficient can lie far from this mean.", "r²SCAN": 0.05, "PBEsol": 0.195, "LAK": 0.05, "HSE06": 0.199, "r²SCAN with spin–orbit coupling": 0.175}, {"member": "ZrPd (Cmcm)", "note": "In HSE06 the program warned of a possible lower state, with a gap or unpaired spins, though true metals can get that warning too. None was searched for. Its lattice has imaginary harmonic phonons at 295 K in r²SCAN, PBEsol and RPBE, of up to 4i meV. Whether the real crystal keeps this structure wasn't calculated.", "r²SCAN": -2.13, "PBEsol": -2.21, "LAK": -2.31, "HSE06": -2.48, "r²SCAN with spin–orbit coupling": -2.15}, {"member": "BaPd (Cmcm)", "note": "In HSE06 the program found a gap on its coarse mesh, and warned that it may be false. The mean Hall coefficient's sign depends on the scattering: r²SCAN's for equal paths is the opposite of that for the phonons' own scattering in RPBE, and so may be wrong. In r²SCAN its bands' parts of the mean Hall coefficient for equal paths nearly cancel, so unequal scattering could change even its sign. In r²SCAN its ρλ differs 2.1-fold between directions, so a polycrystal's Hall coefficient can lie far from this mean.", "r²SCAN": 16.8, "PBEsol": -9.45, "LAK": 27.9, "HSE06": -15.1, "r²SCAN with spin–orbit coupling": 16.5}, {"member": "LaPd (Cmcm)", "note": "In HSE06 the program warned of a possible lower state, with a gap or unpaired spins, though true metals can get that warning too. None was searched for.", "r²SCAN": -0.639, "PBEsol": -0.332, "LAK": -0.498, "HSE06": -0.043, "r²SCAN with spin–orbit coupling": -0.7}], "agreement": {"margin": 0.05, "all methods": {"on_each_member's_sign": {"agree": 1, "disagree": 1, "too_close_to_tell": 2}, "on_each_pair's_order": {"agree": 3, "disagree": 3}}, "PBEsol against r²SCAN": {"on_each_member's_sign": {"agree": 2, "disagree": 1, "too_close_to_tell": 1}, "on_each_pair's_order": {"agree": 3, "disagree": 3}, "mean_difference": -6.47, "mean_absolute_difference_as_percent_of_the_mean_size": 136.5, "mean_absolute_difference_in_changes_between_members_as_percent_of_their_mean_size": 139.0}, "LAK against r²SCAN": {"on_each_member's_sign": {"agree": 3, "disagree": 0, "too_close_to_tell": 1}, "on_each_pair's_order": {"agree": 6, "disagree": 0}, "mean_difference": 2.77, "mean_absolute_difference_as_percent_of_the_mean_size": 58.2, "mean_absolute_difference_in_changes_between_members_as_percent_of_their_mean_size": 59.1}, "HSE06 against r²SCAN": {"on_each_member's_sign": {"agree": 1, "disagree": 1, "too_close_to_tell": 2}, "on_each_pair's_order": {"agree": 3, "disagree": 3}, "mean_difference": -7.88, "mean_absolute_difference_as_percent_of_the_mean_size": 168.2, "mean_absolute_difference_in_changes_between_members_as_percent_of_their_mean_size": 170.5}, "r²SCAN with spin–orbit coupling against r²SCAN": {"on_each_member's_sign": {"agree": 3, "disagree": 0, "too_close_to_tell": 1}, "on_each_pair's_order": {"agree": 6, "disagree": 0}, "mean_difference": -0.064, "mean_absolute_difference_as_percent_of_the_mean_size": 2.6, "mean_absolute_difference_in_changes_between_members_as_percent_of_their_mean_size": 2.3}}}, {"quantity": "the mean weak-field Hall coefficient at 295 K, for equal relaxation times, in 1e-10 m³/C", "methods_and_checks": ["Plane-wave PAW DFT, on perfect crystals at zero pressure, some of which may really be disordered, or stable only at another pressure or temperature. The main method is r²SCAN. Every method takes the main one's 0 K lattice. The transport is semiclassical, and the scattering isn't calculated: all states are assumed to have equal times. The mean is a third of the Hall tensor's trace, and is negative for electrons. Our Hall coefficients missed their lab check, which was fixed beforehand for equal paths. In 15 nonmagnetic compounds at room temperature, two of them silicides and none an aluminide, the main method's differed from the measured ones by a median 59%, with one sign wrong, and 5 of 14 elements' signs were wrong too. For equal times the compounds' differed by 57%, with no sign wrong. With the phonons' own scattering they differed by 39%, with no sign wrong, in the 14 that gave a value. Most of the measurements are of films or were read off figures, and three doubtful ones were left out. Other studies of three of our worst misses, which we looked for only afterwards, differ from those used by up to tenfold and lie nearer to ours, so these figures may overstate our errors up to twofold."], "members": [{"member": "YPd (Cmcm)", "note": "In HSE06 the program warned of a possible lower state, with a gap or unpaired spins, though true metals can get that warning too. None was searched for. The mean Hall coefficient's sign depends on the scattering: r²SCAN's for equal paths is the opposite of that for equal times and the phonons' own scattering in r²SCAN and RPBE, and so may be wrong. In r²SCAN its bands' parts of the mean Hall coefficient for equal paths nearly cancel, so unequal scattering could change even its sign. In r²SCAN its ρλ differs 2.6-fold between directions, so a polycrystal's Hall coefficient can lie far from this mean.", "r²SCAN": -0.311, "PBEsol": -0.118, "LAK": -0.329, "HSE06": -0.223, "r²SCAN with spin–orbit coupling": -0.303}, {"member": "ZrPd (Cmcm)", "note": "In HSE06 the program warned of a possible lower state, with a gap or unpaired spins, though true metals can get that warning too. None was searched for. Its lattice has imaginary harmonic phonons at 295 K in r²SCAN, PBEsol and RPBE, of up to 4i meV. Whether the real crystal keeps this structure wasn't calculated.", "r²SCAN": -3.45, "PBEsol": -3.11, "LAK": -3.88, "HSE06": -4.59, "r²SCAN with spin–orbit coupling": -3.41}, {"member": "BaPd (Cmcm)", "note": "In HSE06 the program found a gap on its coarse mesh, and warned that it may be false. The mean Hall coefficient's sign depends on the scattering: r²SCAN's for equal paths is the opposite of that for the phonons' own scattering in RPBE, and so may be wrong. In r²SCAN its bands' parts of the mean Hall coefficient for equal paths nearly cancel, so unequal scattering could change even its sign. In r²SCAN its ρλ differs 2.1-fold between directions, so a polycrystal's Hall coefficient can lie far from this mean.", "r²SCAN": 11.2, "PBEsol": -13.8, "LAK": 21.8, "HSE06": -22.0, "r²SCAN with spin–orbit coupling": -16.9}, {"member": "LaPd (Cmcm)", "note": "In HSE06 the program warned of a possible lower state, with a gap or unpaired spins, though true metals can get that warning too. None was searched for.", "r²SCAN": -0.448, "PBEsol": -0.318, "LAK": -0.45, "HSE06": -0.055, "r²SCAN with spin–orbit coupling": -0.488}], "agreement": {"margin": 0.05, "all methods": {"on_each_member's_sign": {"agree": 3, "disagree": 1}, "on_each_pair's_order": {"agree": 2, "disagree": 4}}, "PBEsol against r²SCAN": {"on_each_member's_sign": {"agree": 3, "disagree": 1}, "on_each_pair's_order": {"agree": 3, "disagree": 3}, "mean_difference": -6.08, "mean_absolute_difference_as_percent_of_the_mean_size": 166.5, "mean_absolute_difference_in_changes_between_members_as_percent_of_their_mean_size": 172.6}, "LAK against r²SCAN": {"on_each_member's_sign": {"agree": 4, "disagree": 0}, "on_each_pair's_order": {"agree": 6, "disagree": 0}, "mean_difference": 2.54, "mean_absolute_difference_as_percent_of_the_mean_size": 71.7, "mean_absolute_difference_in_changes_between_members_as_percent_of_their_mean_size": 75.1}, "HSE06 against r²SCAN": {"on_each_member's_sign": {"agree": 3, "disagree": 1}, "on_each_pair's_order": {"agree": 2, "disagree": 4}, "mean_difference": -8.46, "mean_absolute_difference_as_percent_of_the_mean_size": 226.0, "mean_absolute_difference_in_changes_between_members_as_percent_of_their_mean_size": 231.4}, "r²SCAN with spin–orbit coupling against r²SCAN": {"on_each_member's_sign": {"agree": 3, "disagree": 1}, "on_each_pair's_order": {"agree": 3, "disagree": 3}, "mean_difference": -7.02, "mean_absolute_difference_as_percent_of_the_mean_size": 182.9, "mean_absolute_difference_in_changes_between_members_as_percent_of_their_mean_size": 191.6}}}, {"quantity": "the mean weak-field Hall coefficient at 295 K, for the phonons' own scattering, in 1e-10 m³/C", "methods_and_checks": ["Plane-wave PAW DFT, on perfect crystals at zero pressure, some of which may really be disordered, or stable only at another pressure or temperature. The main method is r²SCAN. The linearised Boltzmann equation was solved at 295 K, at each functional's own 0 K lattice and without spin–orbit coupling, with harmonic phonons and their couplings from density-functional perturbation theory. It leaves out thermal expansion, anharmonicity, defects and all other scattering. The mean is a third of the Hall tensor's trace, and is negative for electrons. Our Hall coefficients missed their lab check, which was fixed beforehand for equal paths. In 15 nonmagnetic compounds at room temperature, two of them silicides and none an aluminide, the main method's differed from the measured ones by a median 59%, with one sign wrong, and 5 of 14 elements' signs were wrong too. For equal times the compounds' differed by 57%, with no sign wrong. With the phonons' own scattering they differed by 39%, with no sign wrong, in the 14 that gave a value. Most of the measurements are of films or were read off figures, and three doubtful ones were left out. Other studies of three of our worst misses, which we looked for only afterwards, differ from those used by up to tenfold and lie nearer to ours, so these figures may overstate our errors up to twofold."], "members": [{"member": "YPd (Cmcm)", "note": "In HSE06 the program warned of a possible lower state, with a gap or unpaired spins, though true metals can get that warning too. None was searched for. In r²SCAN its ρλ differs 2.6-fold between directions, so a polycrystal's Hall coefficient can lie far from this mean. With the phonons' scattering, the methods disagree on the mean Hall coefficient's sign.", "r²SCAN": -0.458, "PBEsol": 0.092, "RPBE": -0.363}, {"member": "ZrPd (Cmcm)", "note": "In HSE06 the program warned of a possible lower state, with a gap or unpaired spins, though true metals can get that warning too. None was searched for. Its lattice has imaginary harmonic phonons at 295 K in r²SCAN, PBEsol and RPBE, of up to 4i meV. Whether the real crystal keeps this structure wasn't calculated. There's no value in r²SCAN, PBEsol and RPBE."}, {"member": "BaPd (Cmcm)", "note": "In HSE06 the program found a gap on its coarse mesh, and warned that it may be false. In r²SCAN its ρλ differs 2.1-fold between directions, so a polycrystal's Hall coefficient can lie far from this mean. In r²SCAN and RPBE the resistivity hadn't converged with the scattering's mesh. With the phonons' scattering, the methods disagree on the mean Hall coefficient's sign.", "r²SCAN": 15.3, "PBEsol": 16.5, "RPBE": -114.0}, {"member": "LaPd (Cmcm)", "note": "In HSE06 the program warned of a possible lower state, with a gap or unpaired spins, though true metals can get that warning too. None was searched for.", "r²SCAN": -0.242, "PBEsol": -0.214, "RPBE": -0.179}], "agreement": {"margin": 0.05, "all methods": {"on_each_member's_sign": {"agree": 1, "disagree": 2}, "on_each_pair's_order": {"agree": 0, "disagree": 3}}, "PBEsol against r²SCAN": {"on_each_member's_sign": {"agree": 2, "disagree": 1}, "on_each_pair's_order": {"agree": 2, "disagree": 1}, "mean_difference": 0.593, "mean_absolute_difference_as_percent_of_the_mean_size": 11.1, "mean_absolute_difference_in_changes_between_members_as_percent_of_their_mean_size": 7.4}, "RPBE against r²SCAN": {"on_each_member's_sign": {"agree": 2, "disagree": 1}, "on_each_pair's_order": {"agree": 1, "disagree": 2}, "mean_difference": -43.0, "mean_absolute_difference_as_percent_of_the_mean_size": 809.1, "mean_absolute_difference_in_changes_between_members_as_percent_of_their_mean_size": 821.1}}}, {"quantity": "the transverse magnetoresistance at 295 K, in 10 T and for a path of 10 nm, in %", "methods_and_checks": ["Plane-wave PAW DFT, on perfect crystals at zero pressure, some of which may really be disordered, or stable only at another pressure or temperature. The main method is r²SCAN. Every method takes the main one's 0 K lattice. The transport is semiclassical, and the scattering isn't calculated: all states are assumed to have equal paths. It's a mean over three axes at right angles, and has no lab check."], "members": [{"member": "YPd (Cmcm)", "note": "In HSE06 the program warned of a possible lower state, with a gap or unpaired spins, though true metals can get that warning too. None was searched for.", "r²SCAN": 0.6, "PBEsol": 0.63, "LAK": 0.61, "HSE06": 0.55, "r²SCAN with spin–orbit coupling": 0.96}, {"member": "ZrPd (Cmcm)", "note": "In HSE06 the program warned of a possible lower state, with a gap or unpaired spins, though true metals can get that warning too. None was searched for. Its lattice has imaginary harmonic phonons at 295 K in r²SCAN, PBEsol and RPBE, of up to 4i meV. Whether the real crystal keeps this structure wasn't calculated.", "r²SCAN": 1.1, "PBEsol": 1.3, "LAK": 1.1, "HSE06": 0.99, "r²SCAN with spin–orbit coupling": 1.1}, {"member": "BaPd (Cmcm)", "note": "In HSE06 the program found a gap on its coarse mesh, and warned that it may be false.", "r²SCAN": 7.0, "PBEsol": 5.8, "LAK": 7.3, "HSE06": 8.8, "r²SCAN with spin–orbit coupling": 5.8}, {"member": "LaPd (Cmcm)", "note": "In HSE06 the program warned of a possible lower state, with a gap or unpaired spins, though true metals can get that warning too. None was searched for.", "r²SCAN": 1.3, "PBEsol": 1.3, "LAK": 1.2, "HSE06": 1.2, "r²SCAN with spin–orbit coupling": 1.4}], "agreement": {"margin": 0.01, "all methods": {"on_each_member's_sign": {"agree": 4, "disagree": 0}, "on_each_pair's_order": {"agree": 5, "disagree": 0, "too_close_to_tell": 1}}, "PBEsol against r²SCAN": {"on_each_member's_sign": {"agree": 4, "disagree": 0}, "on_each_pair's_order": {"agree": 5, "disagree": 0, "too_close_to_tell": 1}, "mean_difference": -0.243, "mean_absolute_difference_as_percent_of_the_mean_size": 14.3, "mean_absolute_difference_in_changes_between_members_as_percent_of_their_mean_size": 21.8}, "LAK against r²SCAN": {"on_each_member's_sign": {"agree": 4, "disagree": 0}, "on_each_pair's_order": {"agree": 6, "disagree": 0}, "mean_difference": 0.0525, "mean_absolute_difference_as_percent_of_the_mean_size": 4.1, "mean_absolute_difference_in_changes_between_members_as_percent_of_their_mean_size": 6.2}, "HSE06 against r²SCAN": {"on_each_member's_sign": {"agree": 4, "disagree": 0}, "on_each_pair's_order": {"agree": 6, "disagree": 0}, "mean_difference": 0.385, "mean_absolute_difference_as_percent_of_the_mean_size": 20.6, "mean_absolute_difference_in_changes_between_members_as_percent_of_their_mean_size": 29.8}, "r²SCAN with spin–orbit coupling against r²SCAN": {"on_each_member's_sign": {"agree": 4, "disagree": 0}, "on_each_pair's_order": {"agree": 6, "disagree": 0}, "mean_difference": -0.185, "mean_absolute_difference_as_percent_of_the_mean_size": 16.6, "mean_absolute_difference_in_changes_between_members_as_percent_of_their_mean_size": 24.6}}}]}